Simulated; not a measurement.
{"formula": "CuSc2(P2O7)2", "space_group": "P2_1/c", "property": "relaxed structure and formation energy", "method": {"name": "r²SCAN", "program": "dft", "known_error": "On oxides and halides in our tests, it missed measured formation enthalpies by 0.07 eV per atom and volumes by 1% on average. Its competing phases and elements may have used any of our builds. Put on one zero, their energies agreed within 0.13 meV per atom in nine of ten, but about one magnetic run in fifty ended in another state."}, "notes": ["A learned potential took the relaxation's first steps, and DFT finished it. No distortion of lower symmetry was looked for, except any that an order of spins or orbitals brings, so the crystal may be unstable against one.", "The hull is built from a list of measured and predicted phases of these elements, in the same method. Most of those were relaxed by a learned potential and then loosely by DFT, which in a few left the potential's cell as it was.", "In our tests the cohesive energies of 22 transition metals missed by 0.4 eV per atom on average, and a compound carries its elements' errors in proportion.", "A label such as P1 counts that element's sites, in the structure's order.", "Our list of phases has no other structure of this formula, so none was compared.", "r²SCAN can choose the wrong magnetic order, or give one to a crystal that really has none."], "caution": "Some of these results are doubtful; see the notes after them.", "structure": {"cell": {"a": 6.743, "b": 5.387, "c": 17.124, "beta": 110.89}, "sites": [["Cu", "2a", 0, 0, 0], ["Sc", "4e", 0.2162, 0.2551, 0.8804], ["P", "4e", 0.1164, 0.2456, 0.1664], ["P", "4e", 0.444, 0.239, 0.5943], ["O", "4e", 0.006, 0.5336, 0.8798], ["O", "4e", 0.0323, 0.0031, 0.1162], ["O", "4e", 0.129, 0.2157, 0.255], ["O", "4e", 0.2508, 0.2036, 0.0137], ["O", "4e", 0.3552, 0.2329, 0.6694], ["O", "4e", 0.3933, 0.5581, 0.3859], ["O", "4e", 0.4713, 0.0166, 0.4106]], "relaxed_in": "r²SCAN", "before_relaxation": {"source": "a guess, made by putting other elements into another crystal's structure, and relaxing or resizing it with learned potentials", "space_group": "P2_1/c", "cell": {"a": 6.769, "b": 5.345, "c": 17.148, "beta": 111.03}, "sites": [["Cu", "2a", 0, 0, 0], ["Sc", "4e", 0.2177, 0.2494, 0.8805], ["P", "4e", 0.1171, 0.2475, 0.1662], ["P", "4e", 0.4446, 0.2309, 0.5943], ["O", "4e", 0.009, 0.5328, 0.8803], ["O", "4e", 0.036, 0.0013, 0.1167], ["O", "4e", 0.1328, 0.2172, 0.255], ["O", "4e", 0.2559, 0.1998, 0.0139], ["O", "4e", 0.3547, 0.2269, 0.6687], ["O", "4e", 0.3842, 0.5741, 0.3834], ["O", "4e", 0.4794, 0.0308, 0.4117]]}}, "values": {"formation_energy_eV_per_atom": -2.667, "energy_above_hull_meV_per_atom": 0, "cohesive_energy_eV_per_atom": 5.77, "band_gap_eV": 1.9, "gap_is_direct": false, "least_direct_gap_eV": 2.16, "density_g_per_cm3": 2.87, "volume_Å3_per_atom": 13.84, "magnetic_order": "ferromagnetic", "kind_of_order_is_decided_in_this_method": false, "net_moment_μB_per_formula_unit": 1.0, "dimensions_of_bonding": 3, "is_polar": false, "nearest_neighbours_Å": {"P–O": 1.5, "Cu–O": 1.92, "Sc–O": 2.02}, "neighbours": {"Cu": "4 O (2 at 1.92 and 2 at 1.96 Å) [CuO₄ square, angles 84 to 96°]", "Sc": "6 O at 2.02 to 2.23 Å [ScO₆ octahedron, uneven bonds, angles 72 to 98°]", "P1 and P2": "4 O at 1.50 to 1.60 Å", "O1, O3, O6 and O7": "1 P at 1.50 Å and 1 Sc at 2.02 to 2.06 Å (P–O–Sc 146 to 168°)", "O2 and O4": "1 P at 1.55 to 1.56 Å, 1 Cu at 1.92 to 1.96 Å (P–O–Cu 118 to 129°) and 1 Sc at 2.19 to 2.23 Å", "O5": "2 P at 1.60 Å (129° apart)"}, "shortest_distances_of_other_pairs_Å": {"Cu–Sc": 3.21}, "lowest_mixture_of_other_formulas": [{"formula": "ScPO4", "space_group": "I4_1/amd", "share_of_atoms": 0.429, "formation_energy_eV_per_atom": -3.164, "structure_is_from": "the Materials Project"}, {"formula": "ScP3O9", "space_group": "I-43d", "share_of_atoms": 0.309, "formation_energy_eV_per_atom": -2.686, "structure_is_from": "the Materials Project"}, {"formula": "Cu2P2O7", "space_group": "C2/c", "share_of_atoms": 0.262, "formation_energy_eV_per_atom": -1.811, "structure_is_from": "the Materials Project"}], "energy_above_that_mixture_meV_per_atom": -5}, "notes_on_the_results": {"notes": ["Another state ties with parallel spins, which are shown by convention.", "The lowest orders that were compared lie within 1 meV per magnetic atom of each other, so in this method the crystal would order only below about 10 K, if at all, unless other pairs of spins couple more strongly.", "Through its 4 O, Cu shares edges with 2 Sc, and corners with 4 P. Through its 6 O, Sc shares an edge with 1 Cu, and corners with 6 P. Through its 4 O, each P shares corners with 1 Cu, 3 Sc and 1 P (P–O–P 129°).", "The formation energy is relative to fcc Cu, hcp Sc (ferromagnetic in r²SCAN, unlike the real metal; the moments lower that metal by about 40 meV per Sc atom), black P (measured enthalpies usually start from red P or else from white P, which lies higher) and O₂ molecules.", "The relaxed crystal is itself among the listed phases, one built by analogy with a form of CuFe₂P₄O₁₄.", "The magnetic order is undecided, since the lowest states are too close to rank with confidence.", "The gap depends on the order: in r²SCAN and on the same k-points, another state, with opposed spins and no net moment, has a gap that is 0.09 eV wider.", "The band gap runs from the top of the valence bands at Γ in the majority spin to the bottom of the conduction bands at the zone-boundary point k = (0.5, 0, 0) in the other. The least direct gap within one spin lies at the zone-boundary point k = (0.5, 0, 0). Here k is in the reciprocal axes of the conventional cell.", "Without a U, the gap in r²SCAN of a compound with moments on an open d shell can be several times too narrow."]}, "run_times": {"relaxation_and_ground_state": ["The learned potential PET-MAD, first guess at the structure, which DFT may not use (42 atoms): 18 s on 4 vCPUs (AMD EPYC).", "r²SCAN single point, 16 runs (spin-polarised): from 9 s (42 atoms, 12 k-points, light settings) to 74 s (84 atoms, 6 k-points, light settings) on 16 vCPUs, summing to 6.6 min.", "r²SCAN single point (42 atoms, 12 k-points, light settings): 15 s on 4 vCPUs (Intel Xeon).", "r²SCAN relaxation (42 atoms, 18 k-points, spin-polarised, 6 steps): 21 s on 16 vCPUs (AMD EPYC).", "r²SCAN single point with band energies, 2 runs (42 atoms, 80 k-points, spin-polarised): 44 s (bands at 21 k-points) and 65 s (bands at 57 k-points) on 16 vCPUs (AMD EPYC).", "Together these used 2.4 vCPU-hours."]}}